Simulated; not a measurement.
{"formula": "Ti4PdIn", "space_group": "P4/mmm", "property": "plasma frequency and Fermi velocity", "method": {"name": "r²SCAN", "program": "The DFT code and BoltzTraP2 26.3.1", "known_error": "In our tests on 28 metals, its plasma frequencies missed the measured ones by 13% in the median and were mostly too high, most of all in the magnets Fe and FeSn, at 1.7 and 2.6 times the measured."}, "notes": ["BoltzTraP2 interpolated the bands from 198 irreducible k-points. The sums over the Fermi surface are at 300 K, without spin–orbit coupling. The plasma frequency is Drude's, unscreened. All electrons are taken to have one mean free path λ, which isn't calculated. Correlations that make electrons heavier are left out."], "values": {"plasma_frequency_eV": 3.76, "rms_fermi_velocity_1e5_m_per_s": 3.96, "resistivity_times_mean_free_path_1e-16_ohm_m2": 14.0, "lowest_plasma_frequency_eV": 2.61, "highest_plasma_frequency_eV": 4.22, "resistivity_times_mean_free_path_along_best_axis_1e-16_ohm_m2": 11.4, "resistivity_times_mean_free_path_along_worst_axis_1e-16_ohm_m2": 26.8}, "structure": {"cell": {"a": 3.133, "c": 10.526}, "sites": [["Ti", "2g", 0, 0, 0.3154], ["Ti", "2h", 0.5, 0.5, 0.1534], ["Pd", "1a", 0, 0, 0], ["In", "1d", 0.5, 0.5, 0.5]], "relaxed_in": "r²SCAN", "starting_structure": "a calculated one from the Alexandria database"}, "ground_state": {"method": "r²SCAN", "program": "dft", "energy_above_hull_meV_per_atom": 22, "magnetic_order": "none"}, "notes_on_the_results": {"notes": ["The plasma frequency is 4.22 eV in the ab plane and 2.61 along c, with a root mean square of 3.76. On their own k-mesh, these sums have 0.60 states per eV and atom at the Fermi level.", "The resistivity times λ is 11.4 × 10⁻¹⁶ Ω m² in the ab plane and 26.8 along c, with a harmonic mean of 14.0."]}, "run_times": {"this_property": ["r²SCAN single point with band energies, 3 runs (6 atoms, 486 k-points): from 9 s (bands at 84 k-points) to 19 s (bands at 320 k-points) on 4 vCPUs (AMD EPYC), summing to 44 s.", "BoltzTraP2, band interpolation and Boltzmann transport, 2 runs (6 atoms, 5 bands): 5 s (84 irreducible k-points) and 5 s (198 irreducible k-points) on 4 vCPUs (Intel Xeon).", "Together these used 3.6 vCPU-minutes."]}}